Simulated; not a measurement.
{"subject": "Diffusion of one Co adatom on Cu(111) with a quarter monolayer of I", "series": ["Adatoms on Cu(111) with a quarter monolayer of I, in which the adatom changes", "Co adatoms on Cu(111), with a quarter monolayer of an adsorbate, in which the adsorbate changes"], "substrate": "The cell has Cu₆₄I₄ and one adatom, in 10.07 × 10.07 Å at 60°, and is 23.6 Å high. It was cut from the fcc crystal (a = 3.561 Å in r²SCAN+rVV10), with close-packed rows along x, and its lowest 32 atoms are held. The added element's arrangement is a chosen model, p(2×2) and begun in the fcc hollows, and wasn't compared with others, such as mixed, clustered or misfitted ones. The clean slab was relaxed in each semilocal method, also from one random shake, which found nothing lower by over 0.02 eV. The lowest site's slab was also relaxed without its adatom. That found nothing lower in PBEsol and RPBE. It ended under that clean slab, by 0.04 eV in r²SCAN+rVV10 (with atoms moved by up to 1.4 Å). So there adsorption energies count from that reconstructed layer, which this cell's size may select, and whose arrangement the site may or may not share. The clean surface's other values, the changes from it and the names of places are of the first structure. No other reconstruction was tried, whatever the real face does.", "method": {"r²SCAN+rVV10": "Plane-wave PAW in the DFT code, with a cutoff of 510 eV (the middle of a smooth one), 3 × 3 k-points centred on Γ, Gaussian smearing of 0.15 eV extrapolated to zero, and a dipole correction. Spin is collinear, with a free moment. Each site and saddle is converged to 0.03 eV/Å on DFT's own forces, and each saddle's DFT curvature along its path is negative or nearly zero, unless a doubt says otherwise. Forces had an SCF tolerance of 1e-6 eV an atom, which is looser than the default. Each energy had the default, and the program's search for lower electronic states.", "PBEsol": "Converged in the same way at its own lattice constant (+0.1%), with a cutoff of 420 eV. Its points began at r²SCAN+rVV10's, and it had no search of its own for other sites or paths.", "RPBE": "Converged in the same way at its own lattice constant (+3.2%), with a cutoff of 420 eV. r²SCAN+rVV10's points didn't give its barriers, so it had a search of its own, from those paths.", "search": "The learned potential PET-OMat-S v1.0.0, corrected to this case's 120 r²SCAN+rVV10 points, proposed the structures. From 9 unlike places it found 9 sites and traced 52 paths between sites. Exchange with the surface's atoms isn't covered. Every energy here is DFT's, but which sites a saddle joins, and the stability of each point in other directions, rest on that corrected potential.", "left_out": "The energies have no zero-point or thermal part, and no spin–orbit coupling. The cell is neutral, and the surface has no defects but those named."}, "known_errors": ["No measurement on a strained, capped, alloyed or partly covered metal was compared. Against 87 measured barriers on flat faces, mostly of metals, r²SCAN+rVV10's median error is 26% (0.08 eV), more often too high than too low, which misses our mark of 20%. Between cases that share an adatom or a substrate and differ by over 0.1 eV, it has the right order in 169 of 186 pairs, with a mean error of 47% of the mean difference. The measurements have errors too, and those of different laboratories sometimes differ severalfold. On the 67 that all three have, the median errors are 25% in r²SCAN+rVV10, 26% in PBEsol and 19% in RPBE.", "Against 26 measured adsorption energies of metal atoms, nearly all on metals, r²SCAN+rVV10's median error is 26% (0.53 eV; always guessing the measured median gives 15%), and it binds too strongly in 21. That misses our mark of 10%.", "A harder search from other starts, begun on another potential, was made for 24 random cases of this sort. It changed none of 31 barriers by over 0.03 eV, and 2 more had a value in only one of the searches. Rearranged structures are only met by chance, and it met one over 0.1 eV below the usual search's lowest in 1 of those cases. In one its lowest site was 1.6 eV (20%) higher.", "In 15 random cases on flat metals, two more layers with a finer k-mesh and more vacuum changed barriers by a mean of 0.01 eV (2% of their mean size) and at most 0.03 eV, and adsorption energies by a mean of 0.04 eV (1% or less of their mean size) and at most 0.14 eV. In 1 case the larger cell gave no barrier. In one more the two cells' lowest sites were unlike structures, 2.8 eV apart.", "In 11 random cases on flat metals, a wider cell changed barriers by a mean of 0.01 eV (3% of their mean size) and at most 0.07 eV, and adsorption energies by a mean of 0.04 eV (1% of their mean size) and at most 0.11 eV. In one more the two cells' lowest sites were unlike structures, 1.1 eV apart."], "meanings": "An adsorption energy is from the clean slab and the free atom, and is negative where the atom binds. A barrier for hopping is the highest saddle on the lowest route that was found from the adatom's lowest site to a copy of it, less that site's energy. A structure counts as rearranged, and not as a site, if an atom of the slab has left its place, or if the adatom lies over 2 Å below where it would touch the slab from above (by covalent radii). The capping I isn't counted in that height, so a site may lie between the caps or under them. At a site the I may have moved to the next hollow, but not off the slab.", "doubts": ["Some of these results are doubtful; see the notes after them."], "energies_eV": {"barrier for hopping, in the easiest direction": {"r²SCAN+rVV10": 0.178, "PBEsol": 0.278, "RPBE": 0.124}, "adsorption energy": {"r²SCAN+rVV10": -3.77, "PBEsol": -4.274, "RPBE": -3.026}}, "agreement_between_methods": ["The barrier for hopping spans 0.154 eV among these 3 methods, or 80% of their mean size.", "The adsorption energy spans 1.248 eV among these 3 methods, or 34% of their mean size.", "They agree on the sign of each energy that more than one of them gives."], "rates_per_second": {"about": "At 25, 100, 250 and 400 °C, for crossing one copy of that saddle from the site that its barrier counts from, by transition-state theory with no tunnelling or recrossing. Every method takes r²SCAN+rVV10's prefactors, which treat the adatom alone, on a held slab, as a quantum harmonic oscillator. The prefactors haven't been checked against measurements, and an error of 0.1 eV in a barrier changes a rate 49-fold at 25 °C and 5.6-fold at 400 °C.", "hopping, in the easiest direction": {"prefactor": "2.9e12, 2.9e12, 2.9e12, 2.9e12 (from vibrations of 3.5, 5.0 and 5.1 THz at the site, and 5.2 and 5.9 THz across the saddle)", "note": "The barrier is under 3 kT from 250 °C in RPBE. The motion is then no longer by separate hops, and the rate is only a scale.", "r²SCAN+rVV10": "2.9e9, 1.2e10, 5.6e10, 1.4e11", "PBEsol": "5.8e7, 5.1e8, 6.1e9, 2.4e10", "RPBE": "2.3e10, 6.2e10, 1.9e11, 3.4e11", "fastest_over_slowest": "4.0e2, 1.2e2, 30, 14"}}, "routes_in_r²SCAN+rVV10": {"barrier for hopping, in the easiest direction": "Routes of this height span the whole plane. On the corrected potential one of them has 6 moves, of 1.4, 0.0, 2.2, 0.1, 0.2 and 1.3 Å, and advances by (5.1, 0.0) Å. A move of under 0.3 Å is the surface's own rearrangement, such as a dimer's flip."}, "sites_and_saddles_in_r²SCAN+rVV10": {"lowest site": {"nearest_neighbours_A": "1 Cu at 2.41, 1 Cu at 2.51, 1 Cu at 2.52, 2 I at 2.65, 1 I at 2.78", "height_over_the_clean_slab's_outermost_atom_A": -0.28, "most_displaced_atom_of_the_slab": "I, by 1.46 Å, with its neighbours 2 Cu at 2.67, 1 Cu at 2.68 Å", "adatom's_Bader_charge_e": 0.47, "adatom's_Hirshfeld_moment_muB": 1.92, "cell's_moment_muB": 2.04, "change_in_the_work_function_eV": -0.16, "atoms_around_the_adatom_A": "Co 0.00 0.00 0.00; Cu -1.10 0.66 -2.04; Cu 0.20 -1.54 -1.97; Cu 1.45 0.63 -1.97; I -0.93 -2.43 0.47; I 1.76 1.92 0.48; I -2.36 1.42 0.37; Cu -2.33 -1.55 -1.96; Cu 0.20 2.83 -1.97; Cu 2.69 -1.53 -1.95; Cu 0.18 -0.08 -3.99; Cu -3.61 0.64 -1.94; Cu -2.34 2.84 -1.94"}, "saddle of the hop": {"energy_over_the_lowest_site_eV": 0.178, "nearest_neighbours_A": "2 Cu at 2.41, 2 I at 2.62, 1 Cu at 2.82, 1 Cu at 2.87", "height_over_the_clean_slab's_outermost_atom_A": -0.3, "most_displaced_atom_of_the_slab": "I, by 1.62 Å, with its neighbours 1 Cu at 2.63, 1 Cu at 2.72, 1 Cu at 2.73 Å", "adatom's_Bader_charge_e": 0.47, "adatom's_Hirshfeld_moment_muB": 1.95, "cell's_moment_muB": 2.02, "change_in_the_work_function_eV": -0.12, "adatom's_rough_share_of_the_motion_along_the_path": 0.92, "atoms_around_the_adatom_A": "Co 0.00 0.00 0.00; Cu 1.31 0.02 -2.03; Cu -1.31 0.02 -2.03; I 2.57 -0.10 0.54; I -2.57 -0.14 0.53; Cu 0.00 -2.09 -1.89; Cu 0.00 2.13 -1.92; I -0.01 3.48 0.34; I 0.01 -3.59 0.33; Cu -2.55 -2.16 -1.96; Cu 2.55 -2.17 -1.97; Cu 2.54 2.20 -1.97; Cu -2.54 2.20 -1.98; Cu 0.00 -0.72 -3.98"}, "other site 1": {"energy_over_the_lowest_site_eV": 0.004, "nearest_neighbours_A": "1 Cu at 2.42, 2 Cu at 2.50, 2 I at 2.65, 1 I at 2.77", "height_over_the_clean_slab's_outermost_atom_A": -0.3, "most_displaced_atom_of_the_slab": "I, by 1.45 Å, with its neighbours 2 Cu at 2.73, 1 Co at 2.77, 1 Cu at 2.80 Å", "adatom's_Bader_charge_e": 0.47, "adatom's_Hirshfeld_moment_muB": 1.93, "cell's_moment_muB": 2.08, "change_in_the_work_function_eV": -0.16, "atoms_around_the_adatom_A": "Co 0.00 0.00 0.00; Cu 1.14 -0.66 -2.03; Cu -0.15 1.54 -1.96; Cu -1.41 -0.64 -1.96; I 0.78 2.48 0.51; I -1.74 -1.93 0.51; I 2.38 -1.37 0.38; Cu -0.16 -2.82 -1.94; Cu 2.37 1.55 -1.94; Cu -2.65 1.53 -1.93; Cu 2.39 -2.84 -1.92; Cu 3.65 -0.65 -1.92"}, "other site 2": {"energy_over_the_lowest_site_eV": 0.011, "nearest_neighbours_A": "1 Cu at 2.47, 2 Cu at 2.48, 1 I at 2.67, 1 I at 2.68, 1 I at 2.73", "height_over_the_clean_slab's_outermost_atom_A": -0.29, "most_displaced_atom_of_the_slab": "I, by 1.79 Å, with its neighbours 1 Co at 2.68, 1 Cu at 2.74, 1 Cu at 2.78, 1 Cu at 3.07 Å", "adatom's_Bader_charge_e": 0.48, "adatom's_Hirshfeld_moment_muB": 1.95, "cell's_moment_muB": 2.09, "change_in_the_work_function_eV": -0.14, "atoms_around_the_adatom_A": "Co 0.00 0.00 0.00; Cu -1.25 -0.72 -2.01; Cu 0.02 1.47 -1.99; Cu 1.29 -0.72 -1.99; I 2.09 -1.60 0.49; I -0.30 2.62 0.48; I -2.35 -1.32 0.41; Cu 0.01 -2.89 -1.99; Cu -2.50 1.46 -1.99; Cu 2.53 1.46 -1.99"}, "other site 3": {"energy_over_the_lowest_site_eV": 0.055, "nearest_neighbours_A": "1 Cu at 2.44, 2 Cu at 2.50, 2 I at 2.65, 1 I at 2.74", "height_over_the_clean_slab's_outermost_atom_A": -0.27, "most_displaced_atom_of_the_slab": "I, by 0.77 Å", "adatom's_Bader_charge_e": 0.47, "adatom's_Hirshfeld_moment_muB": 1.94, "cell's_moment_muB": 2.07, "change_in_the_work_function_eV": -0.13, "atoms_around_the_adatom_A": "Co 0.00 0.00 0.00; Cu -1.17 0.68 -2.03; Cu 0.12 -1.52 -1.98; Cu 1.37 0.66 -1.98; I -0.52 -2.55 0.50; I 1.95 1.73 0.50; I -2.35 1.36 0.38; Cu 0.10 2.84 -2.01; Cu -2.42 -1.51 -2.01; Cu 2.62 -1.51 -2.02; Cu 0.09 -0.06 -4.00"}}, "in_the_other_searches": {"RPBE": {"lowest site": {"nearest_neighbours_A": "1 Cu at 2.45, 1 Cu at 2.61, 1 Cu at 2.62, 2 I at 2.64, 1 I at 2.79", "size_of_the_adatom's_moment_muB": 1.89}, "saddle of the easiest hop": {"nearest_neighbours_A": "1 Cu at 2.45, 1 Cu at 2.57, 2 I at 2.59, 1 Cu at 2.59", "size_of_the_adatom's_moment_muB": 1.86}}}, "clean_surface": {"work_function_eV": {"r²SCAN+rVV10": 4.79, "PBEsol": 4.62, "RPBE": 4.7}}, "free_atom": {"moment_muB": {"r²SCAN+rVV10": 3.0, "PBEsol": 3.0, "RPBE": 3.0}}, "notes_on_the_results": {"doubts": ["The search in RPBE ended with a site or path that DFT hadn't converged and that might change a barrier."]}, "run_times": ["r²SCAN+rVV10 relaxation of a bulk metal in the DFT code (1 atoms): 8 s on 8 vCPUs (AMD EPYC).", "r²SCAN+rVV10 relaxation of a clean slab (68 atoms): 356 s on 16 vCPUs (AMD EPYC).", "search for sites and paths on the learned potential PET-OMat-S v1.0.0 (69 atoms): 1,029 s on 8 vCPUs (Intel Xeon).", "r²SCAN+rVV10 single points that steer the search in the DFT code, 37 runs (69 atoms): 201 to 1,140 s each on 16 vCPUs (AMD EPYC, AMD EPYC 9755, Intel Xeon, Intel Xeon 6975P-C).", "search for sites and paths on the learned potential PET-OMat-S v1.0.0, corrected to the DFT points so far, 18 runs (69 atoms): 455 to 2,400 s each on 16 vCPUs (AMD EPYC, Intel Xeon).", "r²SCAN+rVV10 points that settle a minimum, and its search for lower states, in the DFT code, 8 runs (69 atoms): 427 to 2,686 s each on 16 vCPUs (AMD EPYC, AMD EPYC 9755, Intel Xeon, Intel Xeon Platinum 8259CL).", "r²SCAN+rVV10 points that settle a saddle, and its search for lower states, in the DFT code, 9 runs (69 atoms): 784 to 1,811 s each on 16 vCPUs (AMD EPYC, AMD EPYC 9755, Intel Xeon).", "r²SCAN+rVV10 single point of a clean slab, with the search for lower states, in the DFT code (68 atoms): 777 s on 16 vCPUs (Intel Xeon 6975P-C).", "r²SCAN+rVV10 states of a free atom in the DFT code (1 atoms): 152 s on 8 vCPUs (AMD EPYC).", "r²SCAN+rVV10 single points for the adatom's vibrations in the DFT code, 2 runs (69 atoms): 525 to 553 s each on 16 vCPUs (AMD EPYC).", "PBEsol relaxation of a bulk metal in the DFT code (1 atoms): 7 s on 8 vCPUs (AMD EPYC).", "PBEsol relaxation of a clean slab, 2 runs (68 atoms): 26 to 322 s each on 16 vCPUs (AMD EPYC).", "PBEsol single point of a clean slab, with the search for lower states, in the DFT code (68 atoms): 230 s on 16 vCPUs (AMD EPYC).", "PBEsol states of a free atom in the DFT code (1 atoms): 26 s on 8 vCPUs (AMD EPYC).", "PBEsol points that settle a saddle, and its search for lower states, in the DFT code, 3 runs (69 atoms): 269 to 535 s each on 16 vCPUs (AMD EPYC, Intel Xeon).", "PBEsol points that settle a minimum, and its search for lower states, in the DFT code, 3 runs (69 atoms): 228 to 711 s each on 16 vCPUs (AMD EPYC).", "RPBE relaxation of a bulk metal in the DFT code (1 atoms): 6 s on 8 vCPUs (AMD EPYC).", "RPBE relaxation of a clean slab, 2 runs (68 atoms): 28 to 236 s each on 16 vCPUs (AMD EPYC).", "RPBE single point of a clean slab, with the search for lower states, in the DFT code (68 atoms): 294 s on 16 vCPUs (AMD EPYC).", "RPBE states of a free atom in the DFT code (1 atoms): 30 s on 8 vCPUs (AMD EPYC).", "RPBE points that settle a saddle, and its search for lower states, in the DFT code, 18 runs (69 atoms): 394 to 2,228 s each on 16 vCPUs (AMD EPYC, Intel Xeon).", "RPBE points that settle a minimum, and its search for lower states, in the DFT code, 11 runs (69 atoms): 373 to 1,917 s each on 16 vCPUs (AMD EPYC, Intel Xeon).", "RPBE single points that steer the search in the DFT code, 47 runs (69 atoms): 118 to 762 s each on 16 vCPUs (AMD EPYC, AMD EPYC 9755, Intel Xeon, Intel Xeon 6975P-C, Intel Xeon Platinum 8488C).", "r²SCAN+rVV10 relaxation of a clean slab (68 atoms): 21 s on one H100.", "r²SCAN+rVV10 single point of a clean slab, with the search for lower states, in the DFT code (68 atoms): 32 s on one H100.", "PBEsol relaxation of a clean slab (68 atoms): 14 s on one H100.", "PBEsol single point of a clean slab, with the search for lower states, in the DFT code (68 atoms): 25 s on one H100.", "RPBE relaxation of a clean slab (68 atoms): 12 s on one H100.", "RPBE single point of a clean slab, with the search for lower states, in the DFT code (68 atoms): 20 s on one H100."]}